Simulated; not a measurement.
{"formula": "MoNi4Cu2", "space_group": "Cmmm", "property": "optical response and colour of a metal", "method": {"name": "r²SCAN", "program": "dft", "known_error": "In our tests on 21 metals, its reflectance near 633 nm missed the measured one by 4 percentage points in the median, but by 19 to 28 in copper, TiN and AuAl₂, and in an earlier test by 38 in VN."}, "notes": ["The spectrum is that of independent particles, without local fields or spin–orbit coupling. The free electrons' damping isn't calculated, but taken as 0.1 eV. The transitions between bands are smeared by 0.1 eV, and their lifetimes, which would smooth peaks and dips, are left out.", "A reflectance is a flat surface's at normal incidence, and the colour is that of its mirror reflection in daylight. They and ε are means over polarisations. The film is free-standing and has that mean ε, and the sunlight is AM1.5G. The sphere is far smaller than the wavelength, and a value for a range is a mean over photon energy.", "r²SCAN puts the filled d bands of Cu too high, so any transitions from them begin too low, in a true metal by some tenths of an eV. These are the figures of the magnetic order that is given, and can change much with that order. The plasma energy and colour can be far off if the moments are false.", "The lowest plasmon is taken as the first energy at which ε₁ rises through zero with an ε₂ under 2, or under 5 if that zero is sharp. The strongest peak of energy loss can lie far higher. Over 8 eV ε₁ often grazes zero, so the plasmon can be many eV wide, and another zero could have counted. Its energy hasn't been tested against measurement."], "caution": "The crystal's structure or ground state is in some doubt; see the notes after the results.", "values": {"unscreened_plasma_energy_of_free_electrons_eV": 4.94, "least_unscreened_plasma_energy_over_polarisations_eV": 3.44, "polarisation_of_plasmon_and_onset": "along c", "lowest_plasmon_eV": 13.26, "interband_onset_eV": null, "reflectance_percent": {"450 nm": 65, "550 nm": 67, "633 nm": 66, "650 nm": 66}, "permittivity_at_633_nm": {"ε1": -8.0, "ε2": 34}, "interband_ε2": {"0.5 eV": 80, "0.75 eV": 80, "1 eV": 55, "1.25 eV": 44, "1.5 eV": 36, "2 eV": 33, "3 eV": 14, "5 eV": 7.3}, "plasmonic_quality_−ε1/ε2_at_633_nm": 0.23, "colour_CIELAB": {"L*": 86, "a*": -1, "b*": 2, "C*": 2}, "sunlight_absorbed_by_an_opaque_piece_percent": 31, "daylight_through_a_10_nm_film_percent": 14, "width_of_hyperbolic_range_eV": 0.0, "absorption_of_a_small_sphere_in_water_um2_per_um3": {"400 to 700 nm": 12, "700 to 1350 nm": 3.4}, "mean_interband_ε2_from_800_to_2500_nm": 58}, "structure": {"cell": {"a": 3.792, "b": 17.008, "c": 2.498}, "sites": [["Mo", "2a", 0, 0, 0], ["Ni", "4i", 0, 0.1468, 0], ["Ni", "4j", 0, 0.4274, 0.5], ["Cu", "4j", 0, 0.2891, 0.5]], "relaxed_in": "r²SCAN", "starting_structure": "a calculated one from the Alexandria database"}, "ground_state": {"method": "r²SCAN", "program": "dft", "energy_above_hull_meV_per_atom": 102, "magnetic_order": "ferromagnetic", "kind_of_order_is_decided_in_this_method": false}, "notes_on_the_results": {"notes": ["The free electrons' plasma energy is 4.94 eV (4.3 along a, 3.4 along b and 6.5 along c). The plasmon is given for light polarised along c, where the crystal conducts best. With the transitions between bands, the lowest plasmon lies at 13.26 eV, where that polarisation's ε₁ rises through zero and ε₂, with the free electrons' part, is 1.7.", "For light polarised along c, the ε₂ of the transitions between bands is already over 1 at 0.3 eV, the lowest energy that is looked at, so no onset is given. A clear window, in which it stays under 1 just above the plasmon, is looked for only where the plasmon lies under 5 eV.", "At 633 nm, depending on the polarisation, it reflects 65% along a, 68% along b and 66% along c, a contrast of 2 points by the unrounded values.", "The absorption of a small sphere of it in water has no strong, clear peak between 0.5 and 5 eV, but rises to 74 μm² per μm³ by 5 eV. The sphere's plasmon needs ε₁ near −3.5 and a small ε₂.", "From 0.39 eV to 1.35 eV, ε₁ is negative for one polarisation and positive for another. But to count as hyperbolic it has to be larger in size than ε₂ in both, and no such range is 0.05 eV wide. Within that stretch it comes nearest at 0.52 eV, where ε is −16 + 105i along a, 27 + 81i along b and −103 + 106i along c.", "The remaining notes are on the crystal's structure and ground state.", "The magnetic order is undecided, since the lowest states are too close to rank with confidence. DFT often gives a metal weak moments that the real one lacks, so this one's may not be real."]}, "run_times": {"this_property": ["r²SCAN single point with independent-particle optics (7 atoms, 1,120 k-points, 117 bands, k·p interpolation between the k-points, spin-polarised): 85 s on 16 vCPUs (AMD EPYC)."]}}